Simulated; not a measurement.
{"formula": "Ba3SnTeS4", "space_group": "Cmcm", "property": "point defect", "of": {"defect": "Nd on Ba's site", "site": ["Ba", "4c", 0, 0.0498, 0.25]}, "method": {"name": "r²SCAN+rVV10 supercell at one k-point, searched from several starting structures in PBEsol, corrected for its size, and set against HSE06's band edges, with the 4f electrons of Nd held in the core, as many as Nd³⁺ has", "program": "VASP 6.6.1, with our DFT code for the band edges and the permittivity, and pydefect 0.10.1 for the correction", "known_error": "This sort of defect wasn't checked systematically, but donors' levels deeper than 0.1 eV were 0.4 eV from measured ones on average, and anion vacancies' 0.6 eV; any level at which the 4f shell of Nd gains or loses an electron is missing, and so is any charge that needs one; formation energies were 0.5 eV off for Schottky and Frenkel pairs, nearly all in halides, and a like calculation of neutral oxygen vacancies was 0.8 eV off."}, "notes": ["Charges from +1 to −1 were calculated, in a supercell of 54 atoms whose images lie 9.8 Å apart. There, at one mean-value k-point, away from Γ, VASP relaxed twelve defect structures with PBEsol, and then, with r²SCAN+rVV10, the best at each charge that the defect held. A relaxation stops, often at its first step in the second functional, once it is predicted to gain under 4 meV more in the first or 8 meV in the second, and that gain is counted. One that runs out of steps may have up to 50 meV left. The size correction (after Kumagai and Oba) uses a static permittivity of 13 to 27 by axis. Of two sites it is on the one that is lowest at a charge of +1, by 0.03 eV in PBEsol. Its other charges were started only there, and on another site its levels may differ.", "This Nd has its usual valence at a charge of +1, so at −1 the last electrons may be trapped on the host's atoms beside it. Only the nearest neighbours are listed, so longer bonds may be left out. HSE06 often makes so wide a gap too narrow, by a few tenths of an eV or, in the widest, by over 2 eV, so levels may lie further from one edge or both than is given, and one just inside the true gap may be missed. The edges' error also passes into the formation energies of charged states, and of those with a shallow or localised carrier.", "The remaining notes are on the crystal's structure and ground state.", "The gap in r²SCAN+rVV10 is typically 20 to 30% too narrow, by our tests.", "With spin–orbit coupling a gap in r²SCAN+rVV10 is usually too narrow, so it needn't be nearer the real one than the gap without."], "caution": "Some of these results are doubtful; see the notes after them.", "structure": {"cell": {"a": 6.968, "b": 16.442, "c": 9.795}, "sites": [["Ba", "4c", 0, 0.0498, 0.25], ["Ba", "8f", 0, 0.3456, 0.0164], ["Sn", "4c", 0, 0.8162, 0.25], ["Te", "4c", 0, 0.504, 0.25], ["S", "8f", 0, 0.1068, 0.5475], ["S", "8g", 0.2264, 0.2313, 0.25]], "relaxed_in": "r²SCAN+rVV10", "starting_structure": "a calculated one from the Open Quantum Materials Database"}, "values": {"host_band_gap_eV": 2.76, "stable_charges": [1, -1], "transition_levels": [{"charges": "+1/-1", "above_valence_band_eV": 1.67, "below_conduction_band_eV": 1.09}], "formation_energy_with_fermi_level_at_valence_band_top_eV": {"+1": -0.26, "0": 1.53, "-1": 3.08}, "formation_energy_with_fermi_level_in_mid_gap_eV": 1.12, "growth_for_these_energies": {"favours_the_defect": "most", "chemical_potentials_from_elements_at_0_K_eV": {"Nd": -4.7, "Ba": -3.94}, "in_equilibrium_with": ["the phases into which the crystal would decompose, in its place", "solid BaS from the Materials Project", "solid Ba₇Sn₃S₁₃ from the Materials Project", "solid BaNd₂S₄ from the Materials Project", "solid BaSnS₂ from the Materials Project"]}, "capture_of_a_carrier": {"charge_before": -1, "captures": "hole", "zero_phonon_line_eV": 1.55, "relaxation_energy_eV": 0.7, "mean_phonon_energy_meV": 27, "huang_rhys_factor": 26.3, "classical_barrier_to_nonradiative_capture_eV": 0.26, "emission_peak_if_radiative_eV": 0.85, "emission_width_at_300_K_eV": 0.47}}, "ground_state": {"method": "r²SCAN+rVV10", "program": "our DFT code", "energy_above_hull_meV_per_atom": 10, "magnetic_order": "none"}, "notes_on_the_results": {"notes": ["Aligned by the mean electrostatic potential, HSE06's valence-band top lies 0.31 eV below r²SCAN+rVV10's, and its conduction-band bottom 0.21 eV above r²SCAN+rVV10's, whose gap is 2.23 eV with the supercell's settings. These values leave out spin–orbit coupling, which narrows the ground state's gap by 0.13 eV. Unless it is said below, a deep level stays put while those edges move, so its depth changes by that edge's shift.", "The level (+1/−1) takes more than one electron at once (negative U), and there the charge 0 lies 0.12 eV higher.", "At a charge of +1, it has 6 S at 2.95 to 3.25 Å and 2 Te at 3.37 Å, where Ba had 6 S at 3.06 to 3.37 Å and 2 Te at 3.56 Å. At a charge of −1, it has 4 S at 2.69 to 3.01 Å and 2 Te at 3.28 Å, where Ba had 6 S at 3.06 to 3.37 Å and 2 Te at 3.56 Å (of which 2 S are now 3.82 Å away), and 2 S atoms have moved 0.8 to 0.9 Å off their sites.", "These energies put the crystal 10 meV per atom above its competing phases of other formulas, which is within the functional's error, so it is taken as level with them, which narrows the chemical potentials' range or fixes them.", "At a charge of −1 the defect can capture a hole from the valence-band top, which frees 1.55 eV. The atoms then move, by 5.7 amu^½ Å in mass-weighted distance, and give 0.70 eV to phonons, so the emission peaks at 0.85 eV. Of that relaxation, 0.17 eV is the correction for the cell's size, mostly for the ions' polarisation beyond it. The motion and its forces are only those within the cell. By the forces that set off that motion, the phonons' mean energy is 27 meV, and so the Huang–Rhys factor is 26. That makes the band 0.32 eV wide at half its height in the cold, and 0.47 eV at 300 K. The two states' parabolas cross 0.26 eV up, which is the classical barrier to capture without light. Any error in HSE06's gap passes into these energies. This capture is at the level (0/−1), 1.55 eV above the valence-band top and 1.20 eV below the conduction-band bottom. That isn't among the levels above, since the state at a charge of 0 misses being stable by 0.12 eV where it comes nearest. In that state, with one unpaired electron and 72% of the atoms' spin on one Sn and two S, it has 4 S at 2.77 to 2.98 Å and 2 Te at 3.30 Å, where Ba had 6 S at 3.06 to 3.37 Å and 2 Te at 3.56 Å (of which 2 S are now 3.59 Å away). Stiff modes rule the phonons' mean energy, so the Huang–Rhys factor is a lower bound. This isn't the light of a transition within Nd's own d or f shells, which wasn't calculated. The hole is taken from its band's edge, though by this method it first traps itself in this crystal, by 0.34 eV, which would lower the zero-phonon line by as much. In our tests in GaN, this method's emission peaks were 0.15 to 0.9 eV too low.", "At a charge of −1 at least one starting structure didn't settle, or rearranged the whole cell, and is left out. The 4f electrons of Nd are held in the core, so any band edge, level or trapping that they would bring is left out.", "With the Fermi level less than 0.26 eV above the valence-band top its energy is below zero, so it would form until it had pushed the Fermi level back."]}, "run_times": {"this_property": ["Our DFT code, r²SCAN single point, 2 runs (18 atoms): 21 s (72 k-points) and 22 s (24 k-points) on 4 vCPUs (AMD EPYC).", "Our DFT code, r²SCAN single point with band energies (18 atoms, 24 k-points, bands at 49 k-points): 18 s on 16 vCPUs (AMD EPYC).", "Our DFT code, r²SCAN single point with band energies (18 atoms, 24 k-points, bands at 8 k-points): 21 s on 4 vCPUs (AMD EPYC).", "Our DFT code, HSE06 single point (18 atoms, 32 k-points): 1.9 min on 32 vCPUs (Intel Xeon).", "Our DFT code, r²SCAN single point with band energies (18 atoms, 45 k-points, bands at 4 k-points): 22 s on 4 vCPUs (Intel Xeon).", "Our DFT code, r²SCAN DFPT Γ-point phonons, permittivity and Born charges with their ground state (18 atoms, 36 k-points, further k-points of its own for the field's response): 56 s on 16 vCPUs (AMD EPYC).", "Our DFT code, r²SCAN DFPT Γ-point phonons with their ground state (18 atoms, 120 k-points): 73 s on 16 vCPUs (AMD EPYC).", "pydefect, finite-size charge corrections, 12 runs: 2 to 4 s each on 4 vCPUs, summing to 38 s.", "Its runs, timed or not, include those on the perfect crystal, and any on an element, but not those behind its hull of competing phases."]}}